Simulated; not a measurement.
{"material": "PbSn₀.₂₅Ti₀.₇₅O₃/PbTiO₃ on PbTiO₃(001)", "family": "junctions of perovskite oxides", "design": {"substrate": "PbTiO3", "face": "001", "first": "PbSn0.25Ti0.75O3", "second": "PbTiO3"}, "junction": "PbSn₀.₂₅Ti₀.₇₅O₃/PbTiO₃ on PbTiO₃(001)", "structure": "perovskite", "substrate": "PbTiO₃", "face": "(001)", "method": {"program": "dft", "version": "0.2.0 for most permittivities and relaxations of superlattices", "settings": "PAW at 520 eV. Each layer is relaxed in r²SCAN as a strained bulk crystal. Its band edges are those of a dielectric-dependent hybrid, which is PBE0 with its share of exact exchange set once to the inverse of the layer's electronic permittivity in r²SCAN. r²SCAN adds the shifts from a finer k-mesh and from spin–orbit coupling. The potentials at the atoms of an r²SCAN superlattice line up the two layers, whose middles are held while the interfaces relax, and the barriers are the mean of its two interfaces'."}, "check_against_measurements": {"summary": "The barrier for holes was compared with five measured junctions (Schafranek et al., 2011; Treske et al., 2015; Baniecki et al., 2017; Kim et al., 2019; Hoffmann et al., 2026), which are too few for a verdict. Two of the five are photoemission values that their authors think 0.3 and 0.4 eV too small, and two more junctions were left out since laboratories disagree. Its mean error was 0.58 eV in a value, more than the measured values' mean size of 0.34 eV, and 0.43 eV in a change between two junctions, which beats predicting no change (0.73 eV) only through one of the five. Two barriers calculated as 1.1 eV were measured as 0.16 and 0.30 eV, and one calculated as −0.54 eV as 0.15 eV. HSE06, which hadn't been chosen beforehand, did better on the same five, with 0.37 eV in a value and 0.16 eV in a change. The barrier for electrons did worse than predicting no change, with a mean error of 1.2 eV on six junctions, whose values were derived from valence offsets and gaps, or from tunnelling fits that their authors call underestimates (Kim et al., 2017 and 2019; Cho et al., 2021). Alloys and the gaps are unchecked.", "properties": {"barrier for holes": {"bar": "missed, with too few cases, an error in a change of 0.43 eV, against a bar of 0.35 and 0.73 for predicting no change, and an error in a value of 0.58 eV, against a bar of 0.17", "least_change_taken_as_resolved": "0.75 eV"}}, "failed": {"barrier for electrons": "an error in a change of 0.83 eV, against a bar of 0.13 and 0.27 for predicting no change"}}, "warnings": "An alloy is one small ordered cell, the interfaces are undoped, and the atoms don't vibrate. Whether a layer could be grown, or would relax its strain, separate or take another structure, is untested. Each bulk layer keeps a centre of inversion, so a ferroelectric is calculated unpolarised. The superlattice's free planes can polarise. In five junctions with a titanate, barring their moves in the plane changed the r²SCAN line-up by up to 0.05 eV. Relaxed in the DFT code's r²SCAN, eleven alloys' lattice constants lay from 0.1% below to 0.8% above the interpolated ones, so an alloy's strains can be out by that much. Two B cations in equal amounts are in rock-salt order, whose gap may be far from a random alloy's. The layers share an AO plane at one interface and a BO₂ plane at the other, and the barriers are the mean of the two. Those planes leave no charge even where the cations' valences differ, so any electron gas is left out.", "definitions": "The barrier for electrons is the second layer's conduction edge less the first's, and that for holes is the first's valence edge less the second's. Of the four methods, the last is the result, and the only one that the check against measurements speaks of. The substrate only sets the lattice in the plane. Strain is positive under tension, against a lattice that in an alloy is interpolated linearly between calculated ones.", "barriers_from_the_first_layer_into_the_second_eV": {"r²SCAN": {"electrons": 0.087, "holes": -0.096}, "HSE06": {"electrons": 0.106, "holes": -0.127}, "dielectric-dependent hybrid": {"electrons": 0.055, "holes": -0.161}, "that hybrid with spin–orbit coupling": {"electrons": 0.045, "holes": -0.162}}, "calculated_alignment": "between straddling and staggered, as one barrier is under 0.1 eV", "layers": [{"material": "PbSn₀.₂₅Ti₀.₇₅O₃", "is_an_ordered_model_of_an_alloy": true, "strains_along_the_cell_vectors_in_the_plane_percent": [-0.87, -0.87], "principal_strains_in_the_plane_percent": [-0.87, -0.87], "strain_along_the_growth_percent": 1.04, "mean_bonds_A": {"Sn–O": 2.048, "Ti–O": 1.971}, "mean_B_O_B_angles_degrees": {"in the plane": 167.5, "across the plane": 174.5}, "electronic_permittivity_r2scan": 6.96, "share_of_exact_exchange": 0.144, "orbitals_of_the_edges_r2scan": {"valence": {"O 2p": 0.725, "Pb 6s": 0.268}, "conduction": {"Ti 3d": 0.999}}, "gap_eV": {"r²SCAN": 1.879, "HSE06": 2.701, "dielectric-dependent hybrid": 2.606, "that hybrid with spin–orbit coupling": 2.584}, "structure_before_relaxing_A": {"symbols": ["O", "O", "O", "O", "O", "O", "O", "O", "O", "O", "O", "O", "Sn", "Ti", "Ti", "Ti", "Pb", "Pb", "Pb", "Pb"], "cell": [[5.564, 0.0, 0.0], [0.0, 5.564, 0.0], [0.0, 0.0, 7.979871]], "positions": [[1.2519, 1.5301, -0.199496], [4.0339, 1.2519, 0.199496], [1.5301, 4.3121, -0.199496], [4.3121, 4.0339, 0.199496], [0.278201, 0.0, 1.994968], [2.503799, 2.782, 1.994968], [1.2519, 1.5301, 4.189432], [4.0339, 1.2519, 3.790439], [1.5301, 4.3121, 4.189432], [4.3121, 4.0339, 3.790439], [-0.278201, 0.0, 5.984903], [3.060201, 2.782, 5.984903], [0.0, 0.0, 0.0], [2.782, 2.782, 0.0], [0.0, 0.0, 3.989935], [2.782, 2.782, 3.989935], [2.782, 0.0, 1.994968], [0.0, 2.782, 1.994968], [2.782, 0.0, 5.984903], [0.0, 2.782, 5.984903]]}, "structure_after_relaxing_A": {"symbols": ["O", "O", "O", "O", "O", "O", "O", "O", "O", "O", "O", "O", "Sn", "Ti", "Ti", "Ti", "Pb", "Pb", "Pb", "Pb"], "cell": [[5.564, 0.0, 0.0], [0.0, 5.564, 0.0], [0.005209, -0.020679, 8.020227]], "positions": [[1.206189, 1.629614, 7.965267], [3.913801, 1.201371, 0.062898], [1.655408, 4.341951, 7.957329], [4.36302, 3.913708, 0.05496], [0.101899, -0.015673, 2.057215], [2.694127, 2.789408, 2.017756], [1.459647, 1.315951, 4.061426], [4.240466, 1.446881, 3.948198], [1.328743, 4.096441, 4.072029], [4.109562, 4.22737, 3.958801], [5.46731, -0.005005, 5.963012], [2.875082, 2.753913, 6.002471], [-0.0, 0.0, 0.0], [2.782, 2.782, 0.0], [0.002604, -0.010339, 4.010114], [2.784604, 2.771661, 4.010114], [2.770283, -0.016562, 2.057086], [0.021456, 2.775304, 2.056522], [2.798926, -0.004117, 5.963141], [-0.016247, 2.768018, 5.963705]]}}, {"material": "PbTiO₃", "is_an_ordered_model_of_an_alloy": false, "strains_along_the_cell_vectors_in_the_plane_percent": [0.0, 0.0], "principal_strains_in_the_plane_percent": [-0.0, -0.0], "strain_along_the_growth_percent": -0.04, "mean_bonds_A": {"Ti–O": 1.969}, "mean_B_O_B_angles_degrees": {"in the plane": 175.1, "across the plane": 173.2}, "electronic_permittivity_r2scan": 7.59, "share_of_exact_exchange": 0.132, "orbitals_of_the_edges_r2scan": {"valence": {"O 2p": 0.735, "Pb 6s": 0.264}, "conduction": {"Ti 3d": 0.999}}, "gap_eV": {"r²SCAN": 1.869, "HSE06": 2.681, "dielectric-dependent hybrid": 2.5, "that hybrid with spin–orbit coupling": 2.467}, "structure_before_relaxing_A": {"symbols": ["O", "O", "O", "O", "O", "O", "O", "O", "O", "O", "O", "O", "Ti", "Ti", "Ti", "Ti", "Pb", "Pb", "Pb", "Pb"], "cell": [[5.564, 0.0, 0.0], [0.0, 5.564, 0.0], [0.0, 0.0, 7.869]], "positions": [[1.2519, 1.5301, -0.196717], [4.0339, 1.2519, 0.196717], [1.5301, 4.3121, -0.196717], [4.3121, 4.0339, 0.196717], [0.278211, 0.0, 1.96725], [2.503789, 2.782, 1.96725], [1.2519, 1.5301, 4.131217], [4.0339, 1.2519, 3.737783], [1.5301, 4.3121, 4.131217], [4.3121, 4.0339, 3.737783], [-0.278211, 0.0, 5.90175], [3.060211, 2.782, 5.90175], [0.0, 0.0, 0.0], [2.782, 2.782, 0.0], [0.0, 0.0, 3.9345], [2.782, 2.782, 3.9345], [2.782, 0.0, 1.96725], [0.0, 2.782, 1.96725], [2.782, 0.0, 5.90175], [0.0, 2.782, 5.90175]]}, "structure_after_relaxing_A": {"symbols": ["O", "O", "O", "O", "O", "O", "O", "O", "O", "O", "O", "O", "Ti", "Ti", "Ti", "Ti", "Pb", "Pb", "Pb", "Pb"], "cell": [[5.564, 0.0, 0.0], [0.0, 5.564, 0.0], [0.0, 0.0, 7.865504]], "positions": [[1.386644, 1.395378, 7.780727], [4.168644, 1.386622, 0.084777], [1.395356, 4.177378, 7.780727], [4.177356, 4.168622, 0.084777], [0.11745, 0.000307, 1.966376], [2.66455, 2.782307, 1.966376], [1.386644, 1.395378, 4.017528], [4.168644, 1.386622, 3.847975], [1.395356, 4.177378, 4.017528], [4.177356, 4.168622, 3.847975], [5.44655, -0.000307, 5.899128], [2.89945, 2.781693, 5.899128], [-0.0, 0.0, 0.0], [2.782, 2.782, 0.0], [-0.0, 0.0, 3.932752], [2.782, 2.782, 3.932752], [2.786169, -0.000458, 1.966376], [-0.004169, 2.781542, 1.966376], [2.777831, 0.000458, 5.899128], [0.004169, 2.782458, 5.899128]]}}], "superlattice": {"thicknesses_A": {"PbSn₀.₂₅Ti₀.₇₅O₃": 22.1, "PbTiO₃": 25.6}, "atoms_held": [1, 3, 6, 8, 11, 14, 17, 20, 23, 26, 29, 31, 34, 36, 39, 42, 45, 48, 51, 53, 56, 59, 63, 66, 70, 73, 76, 79, 82, 85, 89, 92, 95, 98, 102, 105, 108, 111, 115, 118], "structure_before_relaxing_A": {"symbols": ["O", "O", "O", "O", "O", "O", "O", "O", "O", "O", "O", "O", "O", "O", "O", "O", "O", "O", "O", "O", "O", "O", "O", "O", "O", "O", "O", "O", "O", "O", "O", "O", "O", "Sn", "Sn", "Sn", "Ti", "Ti", "Ti", "Ti", "Ti", "Ti", "Ti", "Ti", "Pb", "Pb", "Pb", "Pb", "Pb", "Pb", "Pb", "Pb", "Pb", "Pb", "Pb", "O", "O", "O", "O", "O", "O", "O", "O", "O", "O", "O", "O", "O", "O", "O", "O", "O", "O", "O", "O", "O", "O", "O", "O", "O", "O", "O", "O", "O", "O", "O", "O", "O", "O", "O", "O", "O", "O", "O", "Ti", "Ti", "Ti", "Ti", "Ti", "Ti", "Ti", "Ti", "Ti", "Ti", "Ti", "Ti", "Ti", "Pb", "Pb", "Pb", "Pb", "Pb", "Pb", "Pb", "Pb", "Pb", "Pb", "Pb", "Pb", "Pb"], "cell": [[5.564, 0.0, 0.0], [0.0, 5.564, 0.0], [0.014325, -0.056867, 47.618512]], "positions": [[1.215305, 1.593425, 47.563552], [1.206189, 1.629614, 7.965267], [1.211398, 1.608935, 15.985494], [3.91901, 1.180692, 8.083125], [3.924219, 1.160013, 16.103352], [1.664524, 4.305762, 47.555614], [1.655408, 4.341951, 7.957329], [1.660617, 4.321272, 15.977556], [4.368229, 3.893029, 8.075187], [4.373438, 3.87235, 16.095414], [0.101899, 5.548327, 2.057215], [0.107108, 5.527648, 10.077442], [0.112317, 5.506969, 18.097669], [2.694127, 2.789408, 2.017756], [2.699336, 2.768729, 10.037983], [2.704545, 2.74805, 18.05821], [1.459647, 1.315951, 4.061426], [1.464856, 1.295272, 12.081653], [1.470065, 1.274593, 20.10188], [4.240466, 1.446881, 3.948198], [4.245675, 1.426202, 11.968425], [4.250884, 1.405523, 19.988652], [1.328743, 4.096441, 4.072029], [1.333952, 4.075762, 12.092256], [1.339161, 4.055083, 20.112483], [4.109562, 4.22737, 3.958801], [4.114771, 4.206691, 11.979028], [4.11998, 4.186012, 19.999255], [5.46731, -0.005005, 5.963012], [5.472519, 5.538316, 13.983239], [2.875082, 2.753913, 6.002471], [2.880291, 2.733234, 14.022698], [2.8855, 2.712555, 22.042925], [0.0, -0.0, -0.0], [0.005209, 5.543321, 8.020227], [0.010418, 5.522642, 16.040454], [2.787209, 2.761321, 8.020227], [2.792418, 2.740642, 16.040454], [0.002604, 5.553661, 4.010114], [0.007813, 5.532982, 12.030341], [0.013022, 5.512303, 20.050568], [2.784604, 2.771661, 4.010114], [2.789813, 2.750982, 12.030341], [2.795022, 2.730303, 20.050568], [2.770283, 5.547438, 2.057086], [2.775492, 5.526759, 10.077313], [2.780701, 5.50608, 18.09754], [0.021456, 2.775304, 2.056522], [0.026665, 2.754625, 10.076749], [0.031874, 2.733946, 18.096976], [2.798926, -0.004117, 5.963141], [2.804135, 5.539204, 13.983368], [5.547753, 2.768018, 5.963705], [5.552962, 2.747339, 13.983932], [5.558171, 2.72666, 22.004159], [1.400969, 1.338511, 23.937223], [1.400969, 1.338511, 31.802727], [1.400969, 1.338511, 39.668231], [4.182969, 1.329755, 24.106777], [4.182969, 1.329755, 31.972281], [4.182969, 1.329755, 39.837785], [4.168644, 1.386622, 0.084777], [1.409681, 4.120511, 23.937223], [1.409681, 4.120511, 31.802727], [1.409681, 4.120511, 39.668231], [4.191681, 4.111755, 24.106777], [4.191681, 4.111755, 31.972281], [4.191681, 4.111755, 39.837785], [4.177356, 4.168622, 0.084777], [0.131775, 5.50744, 25.988376], [0.131775, 5.50744, 33.85388], [0.131775, 5.50744, 41.719384], [2.678875, 2.72544, 25.988376], [2.678875, 2.72544, 33.85388], [2.678875, 2.72544, 41.719384], [1.400969, 1.338511, 28.039528], [1.400969, 1.338511, 35.905032], [1.400969, 1.338511, 43.770536], [4.182969, 1.329755, 27.869975], [4.182969, 1.329755, 35.735479], [4.182969, 1.329755, 43.600983], [1.409681, 4.120511, 28.039528], [1.409681, 4.120511, 35.905032], [1.409681, 4.120511, 43.770536], [4.191681, 4.111755, 27.869975], [4.191681, 4.111755, 35.735479], [4.191681, 4.111755, 43.600983], [5.460875, 5.506826, 22.055624], [5.460875, 5.506826, 29.921128], [5.460875, 5.506826, 37.786632], [5.460875, 5.506826, 45.652136], [2.913775, 2.724826, 29.921128], [2.913775, 2.724826, 37.786632], [2.913775, 2.724826, 45.652136], [0.014325, 5.507133, 24.022], [0.014325, 5.507133, 31.887504], [0.014325, 5.507133, 39.753008], [2.796325, 2.725133, 24.022], [2.796325, 2.725133, 31.887504], [2.796325, 2.725133, 39.753008], [2.782, 2.782, 0.0], [0.014325, 5.507133, 27.954752], [0.014325, 5.507133, 35.820256], [0.014325, 5.507133, 43.68576], [2.796325, 2.725133, 27.954752], [2.796325, 2.725133, 35.820256], [2.796325, 2.725133, 43.68576], [2.800494, 5.506675, 25.988376], [2.800494, 5.506675, 33.85388], [2.800494, 5.506675, 41.719384], [0.010156, 2.724675, 25.988376], [5.574156, 2.724675, 33.85388], [5.574156, 2.724675, 41.719384], [2.792156, 5.507591, 22.055624], [2.792156, 5.507591, 29.921128], [2.792156, 5.507591, 37.786632], [2.792156, 5.507591, 45.652136], [0.018494, 2.725591, 29.921128], [0.018494, 2.725591, 37.786632], [0.018494, 2.725591, 45.652136]]}, "structure_after_relaxing_A": {"symbols": ["O", "O", "O", "O", "O", "O", "O", "O", "O", "O", "O", "O", "O", "O", "O", "O", "O", "O", "O", "O", "O", "O", "O", "O", "O", "O", "O", "O", "O", "O", "O", "O", "O", "Sn", "Sn", "Sn", "Ti", "Ti", "Ti", "Ti", "Ti", "Ti", "Ti", "Ti", "Pb", "Pb", "Pb", "Pb", "Pb", "Pb", "Pb", "Pb", "Pb", "Pb", "Pb", "O", "O", "O", "O", "O", "O", "O", "O", "O", "O", "O", "O", "O", "O", "O", "O", "O", "O", "O", "O", "O", "O", "O", "O", "O", "O", "O", "O", "O", "O", "O", "O", "O", "O", "O", "O", "O", "O", "O", "Ti", "Ti", "Ti", "Ti", "Ti", "Ti", "Ti", "Ti", "Ti", "Ti", "Ti", "Ti", "Ti", "Pb", "Pb", "Pb", "Pb", "Pb", "Pb", "Pb", "Pb", "Pb", "Pb", "Pb", "Pb", "Pb"], "cell": [[5.564, 0.0, 0.0], [0.0, 5.564, 0.0], [0.014325, -0.056867, 47.618512]], "positions": [[1.223754, 1.591672, 47.615944], [1.206189, 1.629614, 7.965267], [1.247495, 1.567238, 15.991258], [3.91901, 1.180692, 8.083125], [3.924802, 1.146455, 16.075075], [1.636966, 4.300076, 47.615893], [1.655408, 4.341951, 7.957329], [1.63435, 4.280286, 15.971314], [4.368229, 3.893029, 8.075187], [4.375761, 3.858422, 16.067379], [0.084256, 5.668923, 2.086431], [0.107108, 5.527648, 10.077442], [0.056463, 5.395052, 18.098215], [2.682052, 2.851584, 2.047916], [2.699336, 2.768729, 10.037983], [2.77041, 2.66403, 18.060535], [1.388763, 1.45348, 4.080218], [1.464856, 1.295272, 12.081653], [1.427667, 1.254749, 20.079501], [4.204327, 1.469028, 3.987447], [4.245675, 1.426202, 11.968425], [4.168495, 1.255076, 20.013369], [1.395427, 4.228043, 4.074476], [1.333952, 4.075762, 12.092256], [1.382651, 4.039157, 20.090659], [4.147686, 4.247948, 3.981151], [4.114771, 4.206691, 11.979028], [4.208995, 4.030776, 20.035196], [5.489746, 0.082151, 5.972595], [5.472519, 5.538316, 13.983239], [2.850237, 2.837051, 6.016303], [2.880291, 2.733234, 14.022698], [2.848186, 2.618951, 22.029679], [0.004516, -0.02242, 0.033], [0.005209, 5.543321, 8.020227], [0.006054, 5.529104, 16.043067], [2.787209, 2.761321, 8.020227], [2.778528, 2.761389, 16.01108], [0.003907, 5.45186, 4.026008], [0.007813, 5.532982, 12.030341], [0.007458, 5.622485, 20.073028], [2.806361, 2.657471, 4.039956], [2.789813, 2.750982, 12.030341], [2.772895, 2.848936, 20.02139], [2.782301, 5.343659, 2.057313], [2.775492, 5.526759, 10.077313], [2.787485, 5.712937, 18.089336], [0.081578, 2.623348, 2.084264], [0.026665, 2.754625, 10.076749], [-0.042974, 2.890134, 18.103936], [2.795226, -0.160436, 5.973387], [2.804135, 5.539204, 13.983368], [5.585817, 2.644301, 5.977076], [5.552962, 2.747339, 13.983932], [5.531114, 2.956974, 22.029985], [1.436152, 1.245463, 23.972728], [1.400969, 1.338511, 31.802727], [1.383556, 1.406576, 39.674774], [4.174248, 1.254957, 24.033006], [4.182969, 1.329755, 31.972281], [4.195076, 1.389103, 39.804203], [3.974142, 1.276224, 0.088599], [1.386438, 4.03714, 23.968095], [1.409681, 4.120511, 31.802727], [1.419983, 4.187376, 39.665682], [4.216272, 4.031039, 24.031368], [4.191681, 4.111755, 31.972281], [4.175362, 4.175799, 39.803876], [4.270965, 4.005336, 0.094608], [0.080217, 5.407772, 25.973644], [0.131775, 5.50744, 33.85388], [0.087724, 5.599288, 41.705727], [2.753021, 2.622993, 25.975418], [2.678875, 2.72544, 33.85388], [2.708682, 2.831457, 41.704855], [1.42838, 1.254348, 28.000261], [1.400969, 1.338511, 35.905032], [1.373934, 1.426927, 43.700001], [4.172258, 1.257605, 27.90529], [4.182969, 1.329755, 35.735479], [4.201474, 1.410231, 43.605853], [1.397359, 4.044043, 28.005674], [1.409681, 4.120511, 35.905032], [1.424126, 4.200559, 43.718596], [4.220474, 4.032957, 27.899773], [4.191681, 4.111755, 35.735479], [4.166036, 4.192224, 43.624312], [5.541362, 5.413047, 22.025611], [5.492383, 5.436647, 29.917125], [5.460875, 5.506826, 37.786632], [5.521812, 5.627259, 45.604223], [2.898153, 2.654113, 29.917219], [2.913775, 2.724826, 37.786632], [2.827646, 2.798277, 45.647956], [0.002946, 5.631643, 24.012011], [0.014325, 5.507133, 31.887504], [0.013111, 5.411191, 39.730859], [2.779145, 2.851434, 23.987135], [2.796325, 2.725133, 31.887504], [2.81102, 2.627977, 39.745762], [2.811974, 2.726855, 0.053159], [-0.005652, 5.625764, 27.955022], [0.014325, 5.507133, 35.820256], [0.022311, 5.39393, 43.647867], [2.789675, 2.845077, 27.945225], [2.796325, 2.725133, 35.820256], [2.815462, 2.602805, 43.686952], [2.754362, 5.746448, 25.972276], [2.800494, 5.506675, 33.85388], [2.808897, 5.283794, 41.702915], [-0.018358, 2.959329, 25.972395], [5.574156, 2.724675, 33.85388], [5.618461, 2.511078, 41.700475], [2.773982, 5.74817, 22.027381], [2.768486, 5.6725, 29.920848], [2.792156, 5.507591, 37.786632], [2.802988, 5.28678, 45.625437], [-0.00416, 2.888645, 29.91945], [0.018494, 2.725591, 37.786632], [0.070507, 2.561352, 45.599892]]}}, "run_times": ["r²SCAN relaxation of a strained layer in the DFT code, 4 runs (20 atoms): 33 to 84 s each on 16 vCPUs (AMD EPYC, Intel Xeon).", "r²SCAN bands and permittivity of a strained layer in the DFT code, 2 runs (20 atoms): 102 to 173 s each on 16 vCPUs (Intel Xeon).", "r²SCAN, HSE06, dielectric-dependent hybrid and spin–orbit levels of a strained layer in the DFT code, 2 runs (20 atoms): 115 to 331 s each on 16 vCPUs (AMD EPYC, Intel Xeon).", "r²SCAN relaxation of the superlattice (120 atoms): 680 s on 16 vCPUs (Intel Xeon)."]}